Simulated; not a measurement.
{"formula": "Ca4SbAsBr2", "space_group": "P2/m", "property": "spin–orbit splittings at the band edges", "method": {"name": "r²SCAN with spin–orbit coupling", "program": "dft", "known_error": "In our tests on 11 semiconductors with no atom heavier than tellurium, r²SCAN's split-off energies were typically 5% under the measured ones (in Carrier and Wei, arXiv:cond-mat/0403409), while its gaps are usually too narrow, and its spin splittings have had only one test against measurement (Sakano et al., arXiv:1205.3005)."}, "notes": ["The bands, and so the gap, were made self-consistent with spin–orbit coupling, with no atom moved.", "The crystal has an inversion, which with time reversal keeps every level twofold, so no band's spins are split.", "The remaining notes are on the crystal's structure and ground state.", "The gap in r²SCAN+rVV10 is typically 20 to 30% too narrow, by our tests."], "values": {"r²SCAN_gap_without_the_coupling_eV": 1.32, "r²SCAN_gap_with_the_coupling_eV": 1.25, "valence_top_at": "Γ", "conduction_bottom_at": "Γ", "valence_spin_splitting_meV": 0, "valence_spin_splitting_coefficient_α_eV_Å": 0, "conduction_spin_splitting_meV": 0, "conduction_spin_splitting_coefficient_α_eV_Å": 0}, "structure": {"cell": {"a": 7.469, "b": 4.408, "c": 7.659, "beta": 110.04}, "sites": [["Ca", "2m", 0.2142, 0, 0.7285], ["Ca", "2n", 0.2185, 0.5, 0.2513], ["Sb", "1a", 0, 0, 0], ["As", "1f", 0, 0.5, 0.5], ["Br", "1e", 0.5, 0.5, 0], ["Br", "1g", 0.5, 0, 0.5]], "relaxed_in": "r²SCAN+rVV10", "starting_structure": "a calculated one from the Alexandria database"}, "ground_state": {"method": "r²SCAN+rVV10", "program": "dft", "energy_above_hull_meV_per_atom": 53, "magnetic_order": "none"}, "notes_on_the_results": {"notes": ["Without the coupling, neither edge is a threefold level that lies clear of the other bands, so no split-off energy is given."]}, "run_times": {"this_property": ["r²SCAN single point, 2 runs (8 atoms): 5 s (45 k-points) and 10 s (168 k-points) on 4 vCPUs.", "r²SCAN single point with band energies, 2 runs (8 atoms, 45 k-points): 8 s (bands at 32 k-points) and 10 s (bands at 108 k-points) on 4 vCPUs (AMD EPYC).", "r²SCAN+SOC single point with band energies (8 atoms, 45 k-points, with a search for the band edges over many further k-points): 8 s on 16 vCPUs (Intel Xeon).", "Together these used 4.3 vCPU-minutes."]}}